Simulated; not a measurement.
{"formula": "Zr2Be17", "space_group": "R-3m", "property": "Seebeck coefficient against doping and temperature", "of": {"carriers": "holes"}, "method": {"name": "Boltzmann equation at a constant relaxation time, on r²SCAN's bands with spin–orbit coupling", "program": "The DFT code and BoltzTraP2 26.3.1", "known_error": "In our tests on six undoped semimetals at 300 K, it had the wrong sign in four, and missed the measured coefficients by 9 to 177 μV/K. In later tests with the DFT code on ScAs and WSi₂, whose bands overlap by over 1 eV, it had the right signs, and missed their small coefficients by up to 7 μV/K. Our only test on a doped crystal whose bands overlap by over 0.1 eV in r²SCAN was Cu₃SbSe₄, which is really a semiconductor, and there it missed measured coefficients by up to 340 μV/K."}, "notes": ["Each mass is that of one parabolic band with as many holes and the same conductivity or Seebeck coefficient. Those are of the holes alone, and count the undoped crystal's own among them.", "The values without an axis are for grains of all orientations side by side.", "While one sign of carrier conducts, the coefficient depends on how the relaxation time changes with energy, and not on its length. The second set of values has scattering in proportion to the density of states, which in doped crystals missed measurements by more, nearly always falling short, and sometimes had the wrong sign. Among undoped semimetals it had the measured sign in CoSi, NbP, NbAs, TaAs and ScAs, but on r²SCAN's bands not in Fe₂VAl.", "Doping only moves the Fermi level in the static crystal's bands, which is crude at 10²¹ per cm³. Phonon drag and polarons are left out, and whether the crystal can be so doped or so heated isn't calculated."], "caution": "Some of these results are doubtful; see the notes after them.", "values": {"net_doping_per_cm3": [1e+18, 1e+19, 1e+20, 1e+21], "seebeck_coefficient_microvolt_per_K": {"300 K": [2, 2, 2, 5], "600 K": [4, 4, 4, 6], "900 K": [5, 5, 5, 6]}, "seebeck_coefficient_with_scattering_by_density_of_states_microvolt_per_K": {"300 K": [0, 0, 0, 5], "600 K": [5, 5, 5, 10], "900 K": [5, 5, 5, 10]}, "seebeck_coefficient_by_axis_microvolt_per_K": {"a": {"300 K": [5, 5, 5, 6], "600 K": [8, 8, 8, 9], "900 K": [11, 11, 11, 11]}, "c": {"300 K": [-3, -3, -2, 3], "600 K": [-5, -5, -4, -1], "900 K": [-5, -5, -5, -3]}}, "conductivity_over_relaxation_time_1e18_per_ohm_m_s": {"300 K": [330, 330, 330, 340], "600 K": [330, 330, 330, 340], "900 K": [340, 340, 340, 340]}, "conductivity_over_relaxation_time_by_axis_1e18_per_ohm_m_s": {"a": {"300 K": [320, 320, 320, 330], "600 K": [320, 320, 320, 340], "900 K": [330, 330, 330, 340]}, "c": {"300 K": [340, 340, 340, 340], "600 K": [350, 350, 350, 340], "900 K": [350, 350, 350, 350]}}, "undoped_seebeck_coefficient_microvolt_per_K": {"300 K": 2, "600 K": 4, "900 K": 5}, "undoped_seebeck_coefficient_with_scattering_by_density_of_states_microvolt_per_K": {"300 K": 0, "600 K": 5, "900 K": 5}, "undoped_seebeck_coefficient_by_axis_microvolt_per_K": {"a": {"300 K": 5, "600 K": 8, "900 K": 11}, "c": {"300 K": -3, "600 K": -5, "900 K": -5}}, "undoped_conductivity_over_relaxation_time_1e18_per_ohm_m_s": {"300 K": 330, "600 K": 330, "900 K": 340}, "undoped_conductivity_over_relaxation_time_by_axis_1e18_per_ohm_m_s": {"a": {"300 K": 320, "600 K": 320, "900 K": 330}, "c": {"300 K": 340, "600 K": 350, "900 K": 350}}, "undoped_carriers_of_each_sign_per_cm3": {"300 K": 2e+21, "600 K": 2.1e+21, "900 K": 2.2e+21}, "fermi_level_below_the_valence_band_top_eV": {"300 K": [0.64, 0.64, 0.65, 0.7], "600 K": [0.64, 0.64, 0.65, 0.7], "900 K": [0.64, 0.64, 0.65, 0.7]}, "conductivity_mass_in_electron_masses": {"300 K": [0.34, 0.34, 0.34, 0.35], "600 K": [0.35, 0.35, 0.35, 0.36], "900 K": [0.36, 0.36, 0.36, 0.37]}, "seebeck_mass_in_electron_masses": {"300 K": [1.4, 1.4, 1.4, 1.5], "600 K": [1.3, 1.3, 1.3, 1.3], "900 K": [1.2, 1.2, 1.2, 1.2]}, "highest_power_factor_over_relaxation_time_1e10_W_per_m_K2_s": {"300 K": 0.84, "600 K": 1.1, "900 K": 1.3}, "doping_at_that_power_factor_per_cm3": {"300 K": 1e+21, "600 K": 1e+21, "900 K": 1e+21}, "seebeck_coefficient_at_that_power_factor_microvolt_per_K": {"300 K": 5, "600 K": 6, "900 K": 6}, "overlap_of_these_bands_eV": 1.13}, "structure": {"cell": {"a": 7.51, "c": 10.975}, "sites": [["Zr", "6c", 0, 0, 0.3374], ["Be", "6c", 0, 0, 0.0963], ["Be", "9d", 0.5, 0, 0.5], ["Be", "18f", 0.2867, 0, 0], ["Be", "18h", 0.166, 0.834, 0.4911]], "relaxed_in": "r²SCAN", "starting_structure": "a calculated one from the Materials Project"}, "ground_state": {"method": "r²SCAN", "program": "dft", "energy_above_hull_meV_per_atom": 0, "magnetic_order": "none"}, "notes_on_the_results": {"notes": ["The undoped crystal's own electrons and holes change the coefficient by 10 μV/K or more up to 10²¹ per cm³ at 300 K, up to 10²¹ at 600 K and up to 10²¹ at 900 K, and the second set's often at heavier doping and lower temperature too. Those values hang on the overlap, and on giving electrons and holes the same relaxation time.", "The bands have an overlap of 1.13 eV, against an overlap of 1.12 eV without spin–orbit coupling. A narrow gap or an overlap can change much with the method, and these results with it.", "Within 0.3 eV of their top, the valence bands have maxima at a point near k = (0.06, 0.47, 1) (6 valleys) and at Γ (one valley, 0.19 eV lower). Here k is in the reciprocal axes of the conventional cell. Valleys with a barrier of under 15 meV between them count as one.", "BoltzTraP2 interpolated the bands from 709 k-points that symmetry leaves distinct, and misses further points in and around the overlap by about 12 meV.", "If the real crystal has a gap, even HSE06 may leave it too narrow or closed, since the structure was relaxed without one, which can move the bonds that set it.", "The undoped values hang on the overlap, and the coefficient above all on the assumption that electrons and holes have the same relaxation time.", "The highest power factor is sought among the dopings of 10¹⁷ to 10²¹ per cm³ that give the coefficient the carriers' own sign, and leave the Fermi level within 0.5 eV of the overlap. At 300, 600 and 900 K it is still rising at one of those limits. At 300, 600 and 900 K its coefficient is under 100 μV/K in size, so the carriers' own conduction of heat would leave a poor thermoelectric."]}, "run_times": {"this_property": ["r²SCAN+SOC single point with band energies, 4 runs (19 atoms, 400 k-points): from 17 s (bands at 31 k-points) to 48 s (bands at 261 k-points) on 16 vCPUs, summing to 2.1 min.", "BoltzTraP2, band interpolation and Boltzmann transport (19 atoms, 9 bands, 709 irreducible k-points): 19 s on 4 vCPUs (AMD EPYC).", "BoltzTraP2, band interpolation and search for valleys (19 atoms, 9 bands, 709 irreducible k-points): 15 s on 4 vCPUs (AMD EPYC).", "Together these used 36 vCPU-minutes."]}}